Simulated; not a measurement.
{"title": "Ca dissolved in Os", "series": ["Ca in elemental metals, on the host's site", "Guests in Os, on the host's site"], "method": "Plane-wave PAW DFT in our DFT code, in a neutral periodic cell of the ideal crystal, of fixed size, at 0 K, with no zero-point energy or spin–orbit coupling. The learned potential PET-OMat-S 1.0 proposed starting structures, and gives none of the values. r²SCAN relaxed them with quicker settings: a 3×3×2 k-mesh, a smearing of 0.2 eV, coarser grids, larger cores for a host's late metals, and plane waves that fade out around 390 eV. r²SCAN's energies are single points at those structures, on a 6×6×5 mesh (interpolated from a coarser one) with that cutoff at 570 eV and a search for lower electronic and magnetic states, and are extrapolated from a smearing of 0.1 eV to none. PBEsol, RPBE and optB86b-vdW gave single points on the coarse mesh, with spin only where r²SCAN has moments and with those structures stretched to each one's own lattice, and take r²SCAN's correction for the mesh.", "definitions": "A solution energy is that of putting one guest atom in the crystal, and is positive where that costs energy. The guest comes from face-centred cubic Ca. A removed host atom joins the host. A relaxation volume is by how much the defect would swell the crystal at a fixed shape (which the bulk modulus also assumes), from the cell's pressure. The strain energy is roughly what that swelling would take off the solution energy, and hasn't been taken off. A route's highest saddle includes the making of any vacancy, and so is its activation energy in equilibrium, along its easiest direction. Routes and sites that aren't listed aren't compared, and may be lower.", "known_errors": "These solution energies haven't been checked against measurements. In metals, solutes' activation energies by vacancies were on average 6% off the measured ones, and their differences 74%. That misses our mark for the differences. In tests, a final mesh 1.6 times as dense moved 9 solution energies by 0.03 eV on average (0.9% of their size, and 0.06 eV at most). Cells of twice the size moved 15 solution energies by 0.05 eV on average (1.4% of their size, and 0.19 eV at most). VASP in our DFT code's place moved 9 solution energies by 0.01 eV on average (0.3% of their size, and 0.03 eV at most).", "host": {"name": "Os", "structure": "hexagonal close-packed", "space_group": "P6_3/mmc (194)", "r²SCAN lattice constants, Å": [2.738, 2.738, 4.318], "r²SCAN bulk modulus, GPa": 427, "supercell": "96 sites, at least 10.95 Å from their images"}, "sites": {"on the Os site": {"solution energy, eV": {"r²SCAN": 3.33, "PBEsol": 3.32, "RPBE": 3.39, "optB86b-vdW": 2.98}, "agreement": "r²SCAN, PBEsol, RPBE and optB86b-vdW put it from 2.98 to 3.39 eV, a spread of 12% of r²SCAN's value.", "in r²SCAN": {"guest's nearest atoms' distances, Å": {"Os": [2.76, 2.76, 2.76, 2.76, 2.76, 2.76, 2.81, 2.81, 2.81, 2.81, 2.81, 2.81]}, "guest's Bader charge, e": 1.15, "guest's Bader volume, Å³": 9.3, "guest's moment, μB": 0.0, "relaxation volume, Å³": 6.8, "those distances in the perfect crystal, Å": {"Os": [2.68, 2.68, 2.68, 2.68, 2.68, 2.68, 2.74, 2.74, 2.74, 2.74, 2.74, 2.74]}, "guest's distance from the site, Å": 0.0, "largest move of a host atom, Å": 0.09, "strain energy of the fixed cell, eV": 0.05, "atoms around the guest (x y z from it, Å)": "Os 1.40 -0.81 2.24; Os -1.40 -0.81 -2.24; Os 0.00 1.62 -2.24; Os 0.00 1.62 2.24; Os -1.40 -0.81 2.24; Os 1.40 -0.81 -2.24; Os -1.40 2.43 0.00; Os 1.40 2.43 0.00; Os -2.81 0.00 0.00; Os 2.81 0.00 0.00; Os -1.40 -2.43 0.00; Os 1.40 -2.43 0.00"}}}, "compared": {"each route's highest saddle over the guest on its lowest site, eV": {"by vacancies": {"r²SCAN": 5.45, "PBEsol": 5.73, "RPBE": 5.08, "optB86b-vdW": 5.45}}}, "run_times": ["r²SCAN relaxation of the perfect supercell, in our DFT code (96 atoms): 90 s on 16 vCPUs (AMD EPYC).", "r²SCAN single points at the full cutoff, on the fine mesh with a search for lower electronic states, and on the coarse mesh, in our DFT code (96 atoms): 1,762 s on 16 vCPUs (AMD EPYC).", "single points in PBEsol, RPBE, optB86b-vdW, in our DFT code (96 atoms): 238 s on 8 vCPUs (AMD EPYC).", "relaxations of a reference crystal or molecule in each functional, in our DFT code, 4 runs (2 to 4 atoms): 12 to 20 s each on 8 vCPUs (AMD EPYC, AMD EPYC 9755, Intel Xeon Platinum 8488C).", "a search for single sites' forms with the learned potential PET-OMat-S 1.0, which only proposes structures (96 atoms): 44 s on 4 vCPUs (AMD EPYC).", "r²SCAN relaxations of one site, in our DFT code (96 atoms): 212 s on 8 vCPUs (AMD EPYC 9755).", "r²SCAN single points at the full cutoff, on the fine mesh with a search for lower electronic states, and on the coarse mesh, in our DFT code (96 atoms): 41 s on one H100.", "single points in PBEsol, RPBE, optB86b-vdW, in our DFT code (96 atoms): 15 s on one H100."]}